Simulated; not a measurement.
{"property": "binding of a point defect to a dislocation", "host": "GaP", "host_structure": "zinc-blende", "dislocation": "perfect 60° dislocation", "burgers_vector": "1/2⟨110⟩, 3.86 Å long", "line": "⟨110⟩", "glide_plane": "{111}", "core": "Ga core", "form": "glide set, with a 5/7 ring and a single period (rings as seen along the line)", "defect": "In in place of P", "series": ["Substitutes for P, and its vacancy, at the perfect 60° dislocation (Ga core) in GaP, by defect", "In in place of P at the dislocations of GaP, by dislocation"], "definition": "The defect's energy in the perfect crystal less that at its best place found at the core, each over the same cell without it, so that a positive value means attraction. The defect is defined by the atoms added and removed, and may take any shape. The main value has the Fermi level at the middle of each method's own gap, and on each side the charge that HSE06 makes stable there, among those found. The cores' own bands keep their filling. The guest has left its site and is bonded to P, as when it changes places with a neighbour, both at the core and in the perfect crystal. No start had the guest and that neighbour far apart, which may be lower still.", "cell": "A periodic cell of 576 atoms, 15.4 Å long along the line, has two straight dislocations of opposite sign. Each lies 19 Å from the nearest other, and the cell was strained to cancel its mean stress, except along the line. They were begun undissociated, and the cell is too small for widely split partials. The two cores are chemically unlike, and can carry opposite charges, which shifts each one's electrostatic potential. One dislocation takes the defect.", "method": "Plane-wave PAW DFT in our DFT code, at 0 K, with no vibrations or spin–orbit coupling. Every run has a cutoff of 330 eV (the middle of its fade, and below the program's default for many elements) and Gaussian smearing of 0.01 eV. r²SCAN relaxed the structures, at its own lattice. The values in HSE06 and a dielectric-dependent r²SCAN hybrid (10.7% exact exchange, which is 1/ε∞ in r²SCAN) are single points on those. Each supercell's energy follows our DFT code's search for lower electronic states, magnetic ones included. The reference is a perfect supercell of 576 atoms with the same length along the line. Forces are under 0.02 eV/Å, at the k-point (¼, ¼, ¼). Charged cells have Kumagai and Oba's correction, with r²SCAN's static permittivity (a mean of 11.4), and the two cells are aligned by the potential at the atoms farthest from the cores. A charge counts only where our own test finds its carriers bound to the defect, and not spread through the cell or along a core. A carrier that only a hybrid's own relaxation would trap is missed.", "search": "At the core the learned potential PET-MAD made 57 relaxations, from unlike sites and from random leaps. At each charge of the main search another learned potential relaxed 37 starts. DFT relaxed 39 structures: the lowest of those and some sites picked for their strain or bonding, and at other charges its own lowest and some with a bond opened, and some in which the guest had changed places with a neighbour, on selected bonds only. The perfect crystal was searched likewise, with 19 in DFT, some from such a change of places.", "known_errors": "This kind of calculation missed its small check against measurements. In Si, r²SCAN binds neutral O 44% and neutral B 90% more strongly than measured, and neutral Au 53% more weakly, though measurements average over sites. A weaker check of sites, mostly against images of nitride alloys, passed with 9 of 10: in eight cases in GaN, AlN and diamond (four from one experiment) r²SCAN puts the solute on the observed side of the core, as its size alone would, and in GaN it picks the dislocation that gathers more Al, but not the one that gathers more Mg. Binding energies in other hosts, and the charge levels, are unchecked. In 15 repeats, a cell with 1.8 times the atoms changed r²SCAN's binding by 0.025 eV (3%) on average, and by up to 0.08 eV (20%) for a charged dopant in GaAs. In 5, a longer line changed it by 0.016 eV (1%) on average. In 29 random cases, two searches from different seeds, one twice as wide and neither with exchanges of atoms, gave main values within 0.05 eV in 25. For a vacancy and an interstitial in SiC they differed by 0.6 and 0.7 eV (19 and 66%). In 6 cases the energy at some charge differed by over 0.1 eV, so the other charges and the levels are less sure. On 67 bindings in 14 semiconductors, r²SCAN in VASP differed by 0.024 eV (2%) on average, and at most by 0.18 eV (43%), for Cu in InP. That leaves out five in which VASP ended in another spin state, and those in which it gave no value. In 58 tests of r²SCAN, PBEsol and RPBE on small cells, these settings gave forces within 0.5% of those at 600 eV with the default cores.", "doubts": ["A charged defect's binding here includes the electrostatic potential of a charged line, which depends on the distance to the other core, and in a real crystal on its screening."], "charge": {"at_the_core": -1, "in_the_perfect_crystal": -1}, "binding_energy_eV": {"r²SCAN": 1.72, "HSE06": 1.79, "dielectric-dependent r²SCAN hybrid": 1.77}, "agreement": "All find attraction. They span 0.07 eV, or 4% of their mean size.", "by_charge": {"+3": {"r²SCAN at the core": "not calculated", "r²SCAN in the perfect crystal": "4 Ga at 2.65–2.84 Å, 1.0 μB, and metastable, as freeing carriers to a band gains 0.27 eV"}, "+2": {"r²SCAN at the core": "4 Ga at 2.62–2.74 Å, 0.0 μB, but not stable while the clean core is neutral, so the core itself may hold these carriers", "r²SCAN in the perfect crystal": "4 Ga at 2.54–2.88 Å, 0.0 μB, and metastable, as freeing carriers to a band gains 0.14 eV"}, "+1": {"r²SCAN at the core": "4 Ga at 2.63–2.75 Å, 1.0 μB, but not stable while the clean core is neutral, so the core itself may hold these carriers", "r²SCAN in the perfect crystal": "4 Ga at 2.64 Å, 3.0 μB"}, "0": {"r²SCAN at the core": "3 P + 1 Ga at 2.54–2.88 Å, 0.0 μB", "r²SCAN in the perfect crystal": "3 P + 1 Ga at 2.47–2.80 Å, 0.0 μB", "binding_eV": {"r²SCAN": 1.65, "HSE06": 1.76}}, "−1": {"r²SCAN at the core": "3 P + 1 Ga at 2.55–2.64 Å, 1.0 μB", "r²SCAN in the perfect crystal": "3 P + 1 Ga at 2.51–2.61 Å, 1.0 μB", "binding_eV": {"r²SCAN": 1.72, "HSE06": 1.79}}, "−2": {"r²SCAN at the core": "1 Ga + 3 P at 2.51–2.66 Å, 0.0 μB", "r²SCAN in the perfect crystal": "1 Ga + 3 P at 2.48–2.54 Å, 0.0 μB", "binding_eV": {"r²SCAN": 1.95, "HSE06": 2.05}}}, "charge_levels": {"about": "Transitions between the charges that count, in eV above the perfect crystal's valence edge, so with no shallow, hydrogen-like ones. HSE06 has only the charges that r²SCAN makes stable, or nearly so, in or near its gap, at the core or in the crystal. The core's are given only within the window in which the clean core stays neutral, as judged by the clean array's bands and by opening or forming a bond to trap two carriers, with like trials of one. Here it's narrowed by a deeper trap, which separate runs found by relaxing a guest's charged form without the guest.", "r²SCAN": {"crystal's_gap": 1.85, "in_the_perfect_crystal": {"+1/0": 0.39, "0/−1": 0.57, "−1/−2": 1.13}, "window": [0.22, 1.11], "at_the_core": {"0/−1": 0.5, "−1/−2": 0.9}, "binding_eV_with_the_Fermi_level_at_the_window's_ends": [1.48, 1.93]}, "HSE06": {"crystal's_gap": 2.23, "in_the_perfect_crystal": {"+2/+1": 0.09, "+1/0": 0.65, "0/−1": 0.85, "−1/−2": 1.41}, "window": [0.28, 1.47], "at_the_core": {"0/−1": 0.82, "−1/−2": 1.14}, "binding_eV_with_the_Fermi_level_at_the_window's_ends": [1.38, 2.05]}}, "by_place": {"about": "r²SCAN's binding at each unlike place that it relaxed, with the charge 0 there and in the perfect crystal. In the crystal the guest has changed places with a neighbour, so a place where it has kept its site is omitted, unless that is the best. Where the guest has left its site, x and y are its own, and the volume is that site's.", "columns": ["x from the core's middle (Å)", "y", "the clean site's volume (% over the crystal's)", "nearest atoms", "binding (eV)"], "rows": [[2.1, -2.3, 1.3, "3 P + 1 Ga at 2.54–2.88 Å", 1.65], [-1.6, -2.5, 15.8, "3 P + 1 Ga at 2.51–2.82 Å", 1.51], [-0.1, 1.2, -5.8, "1 P + 3 Ga at 2.51–3.09 Å", 0.7]]}, "structures_in_r²SCAN": {"about": "Of the main states. Atoms are given in Å from the guest, with z along the line, and at the core y normal to {111}. The crystal's nearest neighbours are 2.36 Å apart. A Löwdin charge depends on its basis, and suits only a comparison of the two places.", "clean_core": {"period_ang": 3.86, "in_7.71_ang_of_line": {"rings_of_3_4_5_or_7_atoms": {"5": 2, "7": 6}, "atoms_without_their_four_usual_neighbours": {"Ga bonded to 1 Ga and 2 P": 2, "Ga bonded to 1 Ga and 3 P": 2}}, "shortest_and_longest_bonds_ang": {"Ga–P": [2.28, 2.56], "Ga–Ga": [2.41, 2.41]}, "least_and_greatest_bond_angle_deg": [93, 143]}, "at_the_core": {"ang_from_the_core's_middle": 2.9, "side": "away from the extra half-plane (stretched)", "clean_site's_Voronoi_volume_percent_over_the_crystal's": 15.8, "clean_site's_neighbours": {"Ga": 4}, "electron's_potential_energy_at_the_clean_site_over_the_far_atoms'_eV": -0.42, "nearest_atoms": "3 P + 1 Ga at 2.55–2.64 Å", "ang_off_its_site": 2.41, "host_atoms_that_moved_over_0.3_bonds": 1, "Lowdin_charge_e": 0.34, "moment_added_to_the_cell_muB": 1.0, "guest's_Hirshfeld_moment_muB": 0.21, "charge_correction_eV": 0.06, "shape": "The guest has left its site and is bonded to P, as when it changes places with a neighbour. The clean site is the one that it has left.", "atoms": ["In 0.00 0.00 0.00", "P -2.39 -0.87 -0.10", "P -0.70 2.47 -0.40", "P 1.48 -0.66 2.08", "Ga 1.57 -0.57 -2.05", "Ga 1.35 -3.04 -1.77", "Ga 1.28 3.57 -0.14", "Ga -0.01 0.12 -3.84", "Ga 0.05 0.03 3.84", "Ga -2.13 -3.24 0.02", "Ga -3.51 -0.07 1.81", "Ga 1.38 -3.11 2.07", "Ga -1.84 3.21 1.52", "Ga -3.51 -0.07 -2.10", "Ga 3.88 0.11 -1.57", "P -0.63 2.35 3.47"]}, "in_the_perfect_crystal": {"nearest_atoms": "3 P + 1 Ga at 2.51–2.61 Å", "ang_off_its_site": 2.36, "host_atoms_that_moved_over_0.3_bonds": 1, "Lowdin_charge_e": 0.33, "moment_added_to_the_cell_muB": 1.0, "guest's_Hirshfeld_moment_muB": 0.23, "charge_correction_eV": 0.07, "shape": "The guest has left its site and is bonded to P, as when it changes places with a neighbour.", "atoms": ["In 0.00 0.00 0.00", "P 1.19 -0.83 2.04", "P 1.18 -0.82 -2.06", "P -2.38 -0.82 -0.01", "Ga -0.01 2.61 -0.02", "Ga -1.16 3.10 1.96", "Ga 2.29 3.10 -0.02", "Ga -1.15 3.13 -1.99", "Ga 1.13 -3.17 1.94", "Ga 0.00 0.01 3.89", "Ga -2.26 -3.16 -0.01", "Ga 1.13 -3.16 -1.96", "Ga 3.38 0.01 1.94", "Ga -3.39 0.01 1.94", "Ga 0.00 0.02 -3.91", "Ga 3.38 0.01 -1.97", "Ga -3.39 0.02 -1.97"]}}, "run_times": ["r²SCAN relaxation of the host alone in the dipole's cell, with a search for lower electronic states, in our DFT code (576 atoms): 45 s on one H100.", "a search of a defect's sites and shapes, with the learned potential PET-MAD, 2 runs (576 atoms): 190 to 351 s each on 16 vCPUs (AMD EPYC 9755, Intel Xeon).", "r²SCAN relaxation of the defect in the dipole's cell, with a search for lower electronic states, in our DFT code, 39 runs (576 atoms): 45 to 161 s each on one H100.", "relaxations with a learned potential, and not DFT, 11 runs (576 atoms): 3 to 12 s each on one shared H100.", "r²SCAN relaxation of the host after the guest has left, in the dipole's cell, with a search for lower electronic states, in our DFT code, 4 runs (576 atoms): 45 to 53 s each on one H100.", "HSE06 single point of the defect in the dipole's cell, with a search for lower electronic states, in our DFT code, 4 runs (576 atoms): 87 to 100 s each on one H100.", "HSE06 single point of the host alone in the dipole's cell, with a search for lower electronic states, in our DFT code (576 atoms): 85 s on one H100.", "r²SCAN relaxation of carriers that the clean core traps, in the dipole's cell, with a search for lower electronic states, in our DFT code, 6 runs (576 atoms): 64 to 160 s each on one H100.", "HSE06 single point of carriers that the clean core traps, in the dipole's cell, with a search for lower electronic states, in our DFT code, 2 runs (576 atoms): 90 to 91 s each on one H100.", "dielectric-dependent r²SCAN hybrid single point of the defect in the dipole's cell, with a search for lower electronic states, in our DFT code (576 atoms): 121 s on one H100.", "dielectric-dependent r²SCAN hybrid single point of the host alone in the dipole's cell, with a search for lower electronic states, in our DFT code (576 atoms): 116 s on one H100.", "r²SCAN relaxation of the host alone in the perfect supercell, with a search for lower electronic states, in our DFT code (576 atoms): 35 s on one H200.", "r²SCAN relaxation of the defect in the perfect supercell, with a search for lower electronic states, in our DFT code, 19 runs (576 atoms): 42 to 548 s each on one H100.", "HSE06 single point of the defect in the perfect supercell, with a search for lower electronic states, in our DFT code, 6 runs (576 atoms): 90 to 145 s each on one H100.", "HSE06 single point of the host alone in the perfect supercell, with a search for lower electronic states, in our DFT code (576 atoms): 79 s on one H200.", "dielectric-dependent r²SCAN hybrid single point of the defect in the perfect supercell, with a search for lower electronic states, in our DFT code (576 atoms): 119 s on one H100.", "dielectric-dependent r²SCAN hybrid single point of the host alone in the perfect supercell, with a search for lower electronic states, in our DFT code (576 atoms): 112 s on one H200."]}